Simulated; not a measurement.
{"formula": "Ga2VMoO6", "space_group": "C2/c", "property": "lattice thermal conductivity", "of": {"temperature_K": 600}, "method": {"name": "the phonons' Boltzmann equation with three-phonon, four-phonon and isotope scattering but none by spins, and wave-like tunnelling between branches, on forces from r²SCAN+U", "program": "The DFT code, phono3py 4.13 and FourPhonon 1.3, with our own scripts for the force constants", "known_error": "In our test of r²SCAN near 300 K on 44 crystals that are bonded in three dimensions, it lay typically 13% above single crystals' measured values and 50% above polycrystals', and one in ten was off by a factor of 2. None of those was a metal or a magnet, or held hydrogen."}, "notes": ["The crystal is taken as perfectly ordered, and any mixing of its elements on one kind of site, as in a solid solution, would usually lower the conductivity, and greatly if their masses differ widely.", "The conductivity is a mean over directions, for the perfect lattice as it is at 0 K, whether or not that survives to this temperature.", "The force constants were fitted to the forces in 36 randomly displaced supercells, with Born charges found by perturbation theory with PBEsol+U, on the crystal as relaxed in that, with a U of 4.38 eV on Mo and 2.4 eV on V.", "The strongest bonds set the cubic forces' share, which says little of a loosely held atom.", "The carriers' medians are weighted by the heat that each mode carries, and that of the free path needn't be the product of the other two. These medians follow whichever modes still carry the heat, so more scattering can raise them.", "Branches are counted from the lowest at each wavevector.", "The phonons' mesh has 350 wavevectors, and a listed mode's share of the heat is that of all its equivalent wavevectors together. The modes nearest Γ also stand for the longer waves that the mesh misses, so their shares, and those of the lowest frequencies, depend on the mesh.", "Tunnelling between branches is in the conductivity, and is left out of the shares of the heat and of the medians.", "The heat capacity and the diffusivity too are the vibrations' alone.", "Wavevectors q are in the reciprocal axes of the conventional cell.", "The remaining notes are on the crystal's structure and ground state.", "The gap in r²SCAN+U may be too narrow, but a U on Mo or W can also open a gap in a crystal that is really a metal.", "r²SCAN+U can choose the wrong magnetic order, or give one to a crystal that really has none."], "caution": "The crystal's structure or ground state is in some doubt; see the notes after the results.", "values": {"conductivity_W_per_m_K": 6.0, "conductivity_by_axis_W_per_m_K": {"a": 6.6, "b": 5.5, "c": 6.3}, "principal_conductivities_W_per_m_K": [5.5, 5.6, 6.8], "isotopically_pure_conductivity_W_per_m_K": 6.0, "conductivity_in_100_nm_grains_W_per_m_K": 4.2, "conductivity_by_axis_within_one_100_nm_grain_W_per_m_K": {"a": 4.7, "b": 3.8, "c": 4.6}, "frequency_below_which_heat_is_carried_in_100_nm_grains_cm-1": {"50%": 79, "90%": 244}, "percent_of_heat_by_the_lowest_three_branches_in_100_nm_grains": 65, "lattice_thermal_diffusivity_mm2_per_s": 1.9, "isochoric_heat_capacity_MJ_per_m3_K": 3.08, "heat_carriers": {"median_free_path_nm": 38, "median_speed_km_per_s": 3.1, "median_lifetime_ps": 9.0, "percent_of_heat_capacity_that_carries_half_the_heat": 0.66}, "frequency_below_which_heat_is_carried_cm-1": {"50%": 63, "90%": 198}, "percent_of_heat_by_frequency_cm-1": {"0 to 50": 35, "50 to 100": 40, "100 to 150": 9, "150 to 200": 6, "200 to 250": 3, "250 to 300": 2, "over 300": 4}, "percent_of_heat_by_branch": {"1": 32, "2": 26, "3": 17, "4": 2, "5": 3, "6": 2, "7 to 60": 18}, "modes_that_carry_the_most_heat": [{"branch": 3, "at": "q = (1/5, 0, 0)", "equivalent_wavevectors": 2, "frequency_cm-1": 46, "speed_km_per_s": 6.9, "lifetime_ps": 20, "percent_of_heat": 2.6}, {"branch": 1, "at": "q = (1/5, 0, 0)", "equivalent_wavevectors": 2, "frequency_cm-1": 20, "speed_km_per_s": 3.2, "lifetime_ps": 90, "percent_of_heat": 2.4}, {"branch": 2, "at": "q = (1/5, 1/5, 0)", "equivalent_wavevectors": 4, "frequency_cm-1": 33, "speed_km_per_s": 3.5, "lifetime_ps": 34, "percent_of_heat": 2.2}, {"branch": 3, "at": "q = (0, 1/5, 0)", "equivalent_wavevectors": 2, "frequency_cm-1": 53, "speed_km_per_s": 6.9, "lifetime_ps": 14, "percent_of_heat": 2.2}, {"branch": 1, "at": "q = (0, 1/5, 0)", "equivalent_wavevectors": 2, "frequency_cm-1": 22, "speed_km_per_s": 3.0, "lifetime_ps": 73, "percent_of_heat": 2.1}, {"branch": 1, "at": "q = (0, 1/5, 1/7)", "equivalent_wavevectors": 4, "frequency_cm-1": 39, "speed_km_per_s": 4.0, "lifetime_ps": 22, "percent_of_heat": 2.1}, {"branch": 2, "at": "q = (1/5, 0, 0)", "equivalent_wavevectors": 2, "frequency_cm-1": 24, "speed_km_per_s": 3.7, "lifetime_ps": 53, "percent_of_heat": 1.9}, {"branch": 3, "at": "q = (1/5, 1/5, 0)", "equivalent_wavevectors": 4, "frequency_cm-1": 72, "speed_km_per_s": 6.3, "lifetime_ps": 9.0, "percent_of_heat": 1.9}], "heat_capacity_weighted_anharmonic_linewidth_percent_of_frequency": 2.4, "cubic_forces_at_classical_thermal_displacements_percent_of_harmonic": 22, "four_phonon_percent_of_heat_carrying_phonons_scattering": 14, "tunnelling_percent_of_conductivity": 10}, "structure": {"cell": {"a": 10.838, "b": 8.887, "c": 5.553, "beta": 112.55}, "sites": [["Ga", "8f", 0.2086, 0.0864, 0.1925], ["V", "4e", 0, 0.4018, 0.25], ["Mo", "4e", 0, 0.7623, 0.25], ["O", "8f", 0.1074, 0.2574, 0.1627], ["O", "8f", 0.1066, 0.4184, 0.6642], ["O", "8f", 0.1497, 0.0679, 0.8332]], "relaxed_in": "r²SCAN+U (U = 1 eV on V and 2.7 eV on Mo)", "starting_structure": "a calculated one from the Alexandria database"}, "ground_state": {"method": "r²SCAN+U", "program": "dft", "energy_above_hull_meV_per_atom": 92, "magnetic_order": "antiferromagnetic", "kind_of_order_is_decided_in_this_method": false}, "notes_on_the_results": {"notes": ["The direction of the lowest principal value lies along b.", "The forces are those of the antiferromagnetic state that was calculated, at 0 K. Its spins or orbitals then have less symmetry than the crystal, so the fit averages the force constants over their domains, and misses the harmonic forces by 0.9%. Heat that the spins carry is left out, and so is their scattering of phonons. That scattering would lower the lattice's part, above all where the spins are disordered. In our test at 300 K, MnF₂, MnO and MnTe, and NiO and Fe₂O₃ with a U, came out at 0.7 to 1.4 times their measured conductivities, but Cr₂O₃ at 3.4 times.", "The conductivity would be 15% higher without four-phonon scattering, and unchanged in the relaxation-time approximation.", "Our own correction for the longest sound waves, which phono3py's mesh samples poorly, gives 14% of the conductivity.", "The grains' walls are taken to scatter every phonon. The conductivity in grains includes 0.58 W/(m K) of tunnelling, which was calculated again with the walls' scattering added to the modes' widths. The values by axis within one grain include tunnelling.", "Tunnelling isn't calculated again for the mean values without four-phonon scattering and with one isotope of each element, but is held at 0.58 W/(m K).", "By the fitted force constants, the lowest optical mode at Γ is 93 cm⁻¹, with 45% of its kinetic energy on Ga, 34% on Mo and 15% on O; and the lowest mode of the waves that double the cell, at q = (1/2, 1/2, 0), is 55 cm⁻¹, with 39% of its kinetic energy on Ga, 24% on Mo, 21% on O and 15% on V. A mode can be low because its atoms are heavy, so these shares needn't show which atom is held most loosely.", "A separate calculation of its harmonic spectrum, by frozen waves, found no imaginary mode at its own wavevectors.", "The remaining notes are on the crystal's structure and ground state.", "In its magnetic order, a distortion strains the crystal by up to 0.4% and shifts atoms by up to 0.03 Å, which is averaged out in the structure that is given."]}, "run_times": {"this_property": ["Drawing of randomly displaced supercells: 3 s on 4 vCPUs (AMD EPYC).", "r²SCAN+U single point, 40 runs (spin-polarised): from 2.0 min (120 atoms, 6 k-points) to 12 min (200 atoms, 9 k-points) on 16 vCPUs (Intel Xeon), summing to 3.3 h.", "PBEsol+U single point, 3 runs (40 atoms, spin-polarised): from 17 s (24 k-points) to 52 s (84 k-points) on 16 vCPUs (Intel Xeon), summing to 96 s.", "PBEsol+U search for the lowest filling of the orbitals (40 atoms, 6 k-points, spin-polarised, light settings): 4.6 min on 4 vCPUs (Intel Xeon).", "PBEsol+U relaxation (40 atoms, 24 k-points, spin-polarised, 6 steps): 63 s on 16 vCPUs (Intel Xeon).", "PBEsol+U single point with band energies, 3 runs (40 atoms, 84 k-points, spin-polarised): from 88 s (bands at 30 k-points) to 1.8 min (bands at 59 k-points) on 16 vCPUs (Intel Xeon), summing to 5.1 min.", "PBEsol+U DFPT permittivity and Born charges with their ground state (40 atoms, 36 k-points, further k-points of its own for the field's response, spin-polarised): 3.3 min on 16 vCPUs (Intel Xeon).", "phono3py and FourPhonon, phonon Boltzmann transport with three-phonon scattering and randomly sampled four-phonon processes, after a fit of force constants to given forces (20 atoms, 350 three-phonon q-points): 7.0 min on 16 vCPUs (AMD EPYC).", "Together these used 58 vCPU-hours."]}}